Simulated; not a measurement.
{"formula": "SrZn(CN2)2", "space_group": "Cmcm", "property": "spin–orbit splittings at the band edges", "method": {"name": "r²SCAN with spin–orbit coupling", "program": "dft", "known_error": "In our tests on 11 semiconductors with no atom heavier than tellurium, r²SCAN's split-off energies were typically 5% under the measured ones (in Carrier and Wei, arXiv:cond-mat/0403409), while its gaps are usually too narrow, and its spin splittings have had only one test against measurement (Sakano et al., arXiv:1205.3005)."}, "notes": ["The bands, and so the gap, were made self-consistent with spin–orbit coupling, with no atom moved.", "The crystal has an inversion, which with time reversal keeps every level twofold, so no band's spins are split.", "Coordinates of k are in the reciprocal axes of the conventional cell.", "The remaining notes are on the crystal's structure and ground state.", "The gap in r²SCAN is typically 20 to 30% too narrow, by our tests."], "structure": {"cell": {"a": 3.601, "b": 19.968, "c": 6.367}, "sites": [["Sr", "4c", 0, 0.3783, 0.25], ["Zn", "4c", 0, 0.1199, 0.25], ["C", "4a", 0, 0, 0], ["C", "4c", 0, 0.7289, 0.25], ["N", "4c", 0, 0.6659, 0.25], ["N", "4c", 0, 0.7889, 0.25], ["N", "8f", 0, 0.0613, 0.506]], "relaxed_in": "r²SCAN", "starting_structure": "a calculated one from the Open Quantum Materials Database"}, "values": {"r²SCAN_gap_without_the_coupling_eV": 3.45, "r²SCAN_gap_with_the_coupling_eV": 3.45, "valence_top_at": "Γ", "conduction_bottom_at": "zone-boundary point k = (0, 1, 0)", "valence_spin_splitting_meV": 0, "valence_spin_splitting_coefficient_α_eV_Å": 0, "conduction_spin_splitting_meV": 0, "conduction_spin_splitting_coefficient_α_eV_Å": 0}, "ground_state": {"method": "r²SCAN", "program": "dft", "energy_above_hull_meV_per_atom": 0, "magnetic_order": "none"}, "notes_on_the_results": {"notes": ["Without the coupling, neither edge is a threefold level that lies clear of the other bands, so no split-off energy is given."]}, "run_times": {"this_property": ["r²SCAN+SOC single point with band energies (16 atoms, 40 k-points, with a search for the band edges over many further k-points): 13 s on 16 vCPUs (AMD EPYC)."]}}